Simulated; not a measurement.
{"formula": "SrPt3Au2", "space_group": "P6/mmm", "property": "Bader charges", "method": {"name": "r²SCAN, with Bader's analysis of the density", "program": "our DFT code", "known_error": "In our tests on over 100 crystals, our DFT code's and VASP's mean charges of an element differed by 0.01 e in the median, and by about 0.3 e at most, in perchlorates, where our DFT code's match a calculation with all the electrons."}, "notes": ["A Bader charge is not an oxidation state: in a salt it's usually smaller, and in an alloy it also counts how the atoms share the space.", "Our own script averages the atoms' charges, and gives any maximum of the density on a bond between two like atoms of a non-metal or metalloid to those atoms.", "Electrons between the atoms, as in an electride, count as an atom's unless the density has a maximum there.", "The values leave out spin–orbit coupling."], "structure": {"cell": {"a": 5.493, "c": 4.502}, "sites": [["Sr", "1a", 0, 0, 0], ["Pt", "3g", 0.5, 0, 0.5], ["Au", "2c", "1/3", "2/3", 0]], "relaxed_in": "r²SCAN", "starting_structure": "a calculated one from the Open Quantum Materials Database"}, "values": {"mean_charges_e": {"Sr": 1.51, "Pt": -0.34, "Au": -0.25}, "mean_basin_volumes_Å3": {"Sr": 17.6, "Pt": 20.6, "Au": 19.2}}, "ground_state": {"method": "r²SCAN", "program": "our DFT code", "energy_above_hull_meV_per_atom": 4, "magnetic_order": "none"}, "run_times": {"this_property": ["Our DFT code, r²SCAN single point with Bader charges (6 atoms, 891 k-points): 13 s on 4 vCPUs (AMD EPYC)."]}}